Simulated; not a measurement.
{"formula": "C8H18Cu2I2N2", "space_group": "P2_1/c", "property": "refractive index and optical absorption", "method": {"name": "r²SCAN+rVV10 by independent particles, moved to HSE06's gap, without excitons, local fields, phonons or spin–orbit coupling", "program": "dft", "known_error": "In our tests on 54 crystals with direct gaps over 1.2 eV, it missed the refractive index measured below the gap by 3% on average, while Abbe numbers were about a quarter too high, and absorption near the edge was often only half the measured."}, "notes": ["Local fields would lower the index and the absorption most for light polarised perpendicular to its chains. If p, d or f levels of I form a band edge, spin–orbit coupling mixes them, which can brighten a weak or forbidden transition, though not one that parity forbids, and can shrink the spread between polarisations.", "The onsets rest on HSE06's gap, which is too narrow in such halides, and leave out excitons, which lower a real edge and so take back part of that error. In our tests on five, that gap lay from 1.5 eV under the measured edge of absorption to 0.3 above it.", "Coordinates of k are in the reciprocal axes of the conventional cell.", "The remaining notes are on the crystal's structure and ground state.", "r²SCAN binds monovalent Cu in halides too weakly against divalent Cu and the metal, by 0.3 to 0.5 eV for each Cu atom in our tests against measurement. So it makes the real CuCl, CuBr and CuI unstable, and halides with less Cu too stable.", "r²SCAN+rVV10 puts Cu's and Ag's filled d levels too high, so such a compound's gap is typically 0.6 to 1.1 eV too narrow, and can close."], "values": {"refractive_index_at_long_wavelengths": 1.76, "electronic_permittivity": 3.1, "refractive_index_at_589_nm": 1.8, "refractive_index_at_589_nm_by_polarisation": {"along b": 1.78, "at 10° from c": 1.78, "at 12° from a": 1.82}, "birefringence_at_long_wavelengths": 0.039, "birefringence_at_589_nm": 0.045, "abbe_number": 32, "onset_of_direct_absorption_at_1_per_μm_eV": 4.3, "onset_above_band_gap_eV": 0.25, "onset_of_direct_absorption_at_10_per_μm_eV": 5.15, "direct_absorption_at_589_nm_per_μm": 0, "efficiency_of_an_ideal_solar_cell_0.5_μm_thick_by_direct_absorption_percent": 0.0}, "structure": {"cell": {"a": 7.095, "b": 12.359, "c": 7.721, "beta": 92.04}, "sites": [["N", "4e", 0.1424, 0.0486, 0.3915], ["H", "4e", 0.017, 0.6903, 0.0725], ["H", "4e", 0.0793, 0.1321, 0.6215], ["H", "4e", 0.2423, 0.5413, 0.1089], ["H", "4e", 0.2358, 0.2294, 0.8449], ["H", "4e", 0.2631, 0.6065, 0.9046], ["H", "4e", 0.2576, 0.195, 0.1509], ["H", "4e", 0.3848, 0.117, 0.5142], ["H", "4e", 0.4212, 0.047, 0.3176], ["H", "4e", 0.461, 0.2403, 0.2688], ["Cu", "4e", 0.0411, 0.0228, 0.1461], ["C", "4e", 0.0121, 0.1141, 0.4939], ["C", "4e", 0.1719, 0.5559, 0.982], ["C", "4e", 0.3185, 0.2087, 0.2813], ["C", "4e", 0.3278, 0.1035, 0.3816], ["I", "4e", 0.2516, 0.6119, 0.488]], "relaxed_in": "r²SCAN+rVV10", "starting_structure": "a measured one from the Crystallography Open Database"}, "ground_state": {"method": "r²SCAN+rVV10", "program": "dft", "energy_above_hull_meV_per_atom": 133, "magnetic_order": "none"}, "notes_on_the_results": {"notes": ["Every transition is moved up by 1.17 eV, which makes the least direct gap 4.12 eV, as in HSE06. The band gap in HSE06 is 4.05 eV, and without phonons nothing is absorbed between the two.", "The transition across r²SCAN+rVV10's least direct gap, at a point near k = (0.02, 0, 0.19), is weak: its Kane energy 2|p|²/m is 0.02 eV, as a mean over polarisations. The first transition at that point whose mean Kane energy is 1 eV or more lies 2.69 eV higher.", "Some polarisation reaches 1 per μm at 4.19 eV, and each has done so by 4.94 eV. But they don't all reach it at once until 5.23 eV.", "Up to 11 eV, the mean ε₂, smoothed by 0.1 eV, has peaks of 2.4 at 5.8 eV, 4.0 at 8.3 eV and 3.6 at 9.4 eV."]}, "run_times": {"this_property": ["HSE06 single point with band energies (64 atoms, 18 k-points, bands at 8 k-points): 39 s on 32 vCPUs (AMD EPYC).", "r²SCAN+rVV10 single point with independent-particle optics (64 atoms, 36 k-points, 18-point k-mesh for the optics, 292 bands, k·p interpolation between the k-points): 71 s on 16 vCPUs (AMD EPYC).", "r²SCAN+rVV10 single point with independent-particle optics (64 atoms, 36 k-points, 1 k-point for the optics, 91 empty bands): 34 s on 16 vCPUs (AMD EPYC).", "Together these used 49 vCPU-minutes."]}}